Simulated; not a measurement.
{"formula": "Ca2Au2In3Al", "space_group": "Cm", "property": "orbital make-up of the electronic states", "method": {"name": "r²SCAN, with Löwdin's projections of the states", "program": "our DFT code", "known_error": "In our tests on 61 crystals, our DFT code and VASP agreed within 0.05 eV on a centre and 1 point on a share nine times in ten, but another choice of orbitals often changes a share by 10 to 60% of itself, and typically moves a centre by 0.1 eV, or by 0.3 for an early metal's d and 0.7 for a metal's p."}, "notes": ["Our DFT code projects the states on free atoms' orbitals, made orthogonal by Löwdin's method, and our own script averages over energy, so counts and shares are approximate.", "A shell's centre is the mean energy of the middle 80% of its filled states, over all its element's atoms, and its marks are the means around their 10% and 90% points. Its count includes its share of the bonds, so a formally empty shell has one too.", "Energies are from the Fermi level, and states are counted down to −12 eV, or −17 for In 5s, In 5p and Al 3p. A shell may have gaps between its marks, so its centre is a mean and needn't be a level. Weight in a distant band can pull a mark far out, and the centre too.", "Densities of states are of both spins, and are converged to about 5%, except beside narrow peaks and in dips. Those at the Fermi level are averaged over about 0.1 eV, so beside a steep edge they take in its tail.", "The rest of the states lies in shells that aren't named, such as most elements' outer s, or in no orbital, as between the atoms. Most metals' empty p shells aren't projected on, so their neighbours' counts and shares take in part of that weight.", "The empty d shell of Ca is projected on for the shares, and not for the counts.", "The d shell of Ca is wide enough to take in part of the neighbours' states, so its weight at the Fermi level can be too high.", "These states are calculated without spin–orbit coupling, which would split Au 5d and In 5p."], "values": {"filled_shells": {"Au 5d": {"electrons_per_atom": 9.6, "centre_eV": -5.28, "lower_mark_eV": -6.1, "upper_mark_eV": -4.3}, "In 5s": {"electrons_per_atom": 1.3, "centre_eV": -5.78, "lower_mark_eV": -8.5, "upper_mark_eV": -1.8}, "In 5p": {"electrons_per_atom": 2.5, "centre_eV": -2.87, "lower_mark_eV": -6.8, "upper_mark_eV": -0.5}, "Al 3p": {"electrons_per_atom": 2.5, "centre_eV": -3.07, "lower_mark_eV": -6.9, "upper_mark_eV": -0.6}}, "states_at_the_fermi_level_per_eV_per_atom": 0.28, "mean_states_per_eV_per_atom_in_ranges_from_the_fermi_level": {"−1.5 to 0 eV": 0.42, "−0.3 to 0 eV": 0.32, "0 to 0.3 eV": 0.28, "0 to 1.5 eV": 0.32}, "shares_at_the_fermi_level_percent": {"In 5p": 38, "Ca 3d": 27, "Al 3p": 11, "In 5s": 5, "Au 5d": 4, "the rest": 14}, "states_at_the_fermi_level_per_eV_per_atom_of_its_element": {"Ca 3d": 0.31, "Au 5d": 0.047, "In 5s": 0.039, "In 5p": 0.29, "Al 3p": 0.25}}, "structure": {"cell": {"a": 10.726, "b": 4.535, "c": 7.45, "beta": 90.85}, "sites": [["Ca", "2a", 0, 0, 0], ["Ca", "2a", 0.1508, 0, 0.5139], ["Au", "2a", 0.2791, 0, 0.9777], ["Au", "2a", 0.8564, 0, 0.5143], ["In", "2a", 0.4338, 0, 0.2991], ["In", "2a", 0.4538, 0, 0.7002], ["In", "2a", 0.7094, 0, 0.196], ["Al", "2a", 0.7216, 0, 0.8069]], "relaxed_in": "r²SCAN", "starting_structure": "a calculated one from the Open Quantum Materials Database"}, "ground_state": {"method": "r²SCAN", "program": "our DFT code", "energy_above_hull_meV_per_atom": 18, "magnetic_order": "none"}, "notes_on_the_results": {"notes": ["Within 1.5 eV of the Fermi level the density of states, per eV and atom and averaged over about 0.1 eV, is highest (0.53) at −1.25 eV. It stays above half of that from −1.88 to +0.28 eV, which reaches beyond those 1.5 eV. Within 1.5 eV of the Fermi level it is lowest (0.21) at +0.50 eV."]}, "run_times": {"this_property": ["Our DFT code, r²SCAN single point with density of states, 2 runs (8 atoms, 405 k-points, 2,304-point k-mesh for the density of states): 65 to 73 s each on 16 vCPUs (AMD EPYC).", "Of these, the runs added for the analysis of the shells (methods run: r²SCAN) used 19 vCPU-minutes.", "Of these, the runs added for the analysis of the Fermi level (methods run: r²SCAN) used 17 vCPU-minutes.", "A calculation may also rest on runs that weren't added for it."]}}